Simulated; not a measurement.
{"series": "XPS lines: A vacancy of O (3-fold in the interior), in a stack of monoclinic ZrO₂(010) between TiN(001) electrodes with 5.5 more O per nm², by its depth", "what_changes": "its depth. The atom with the hole differs too, as each member says", "about": "These values are gathered from the members' own records, and the series may have further members that aren't given here. A pair of members is compared in the methods that have both. The methods disagree on it if two put it in opposite orders, each by more than any stated margin, and it's otherwise too close to tell if one is within that margin. Signs are counted likewise. A percentage is null where the mean size is within the margin. Agreement between methods doesn't show that they're right.", "quantities": [{"quantity": "the change that the defect makes in an atom's O 1s binding energy, in eV", "methods_and_checks": ["XPS binding energies by ΔSCF in VASP 6.6.1, with plane waves to 420 eV and PAW potentials, in the meta-GGA r²SCAN, the meta-GGA LAK and the GGA PBEsol, each self-consistent. A binding energy is the total energy with one core electron taken from one atom, less the ground state's, with the atoms held. The valence electrons relax about the hole. The hole is spherical and has no spin, and the other core electrons are frozen, so there are no multiplets, spin–orbit splittings, satellites or widths. The structures were relaxed beforehand in our DFT code's r²SCAN. The runs have the one k-point (¼, ¼, 0), 0.2 eV of Gaussian smearing and no spin. The electron goes to the Fermi level, so the cell stays neutral. The hole's periodic images are removed by this study's own model of a Gaussian charge between grounded plates, with the oxide's calculated optical permittivity. The metal's electrons screen the hole, partly on its own atom, whose gain is counted in the bands within about 1 eV of the Fermi level. Holes are made only in the metal and within about 5.5 Å of it, since in so small a cell a further one and its images can pull the oxide's conduction band down to the Fermi level. The defect has the lowest form that a search found near its site, from starts that were built by rule or proposed by learned potentials. It's named as it was built, and its bonds show what it became. Only a few of the added and near atoms have a hole. Most near ones were picked for a bond to an added atom or for the largest change of their potential in our DFT code, so they aren't typical. The Fermi level sets its charge. Its own images are removed by that model too, with the static permittivity and a charge that is fitted to the far atoms' levels. Each binding energy is calculated as a difference from the same line in a gas, and put on an absolute scale by the measured O 1s at 539.9 eV in H₂O (as given in Huang, J. Chem. Theory Comput., 20, 7990, 2024). A shift uses no measured value. Against measurements, this study's HSE06 values (r²SCAN's at metals) were off on average by 0.32 eV (28.4%) in 55 shifts of atoms at interfaces or defects (with the right sign in 50 of the 51 of 0.3 eV or more), 0.33 eV (12.1%) in 16 shifts between layers (with the right sign in 16 of the 16 of 0.3 eV or more) and 0.42 eV (42% of a typical shift of 1 eV) in 38 lines counted from another element's or from a metal's Fermi level. Our marks are 25% with nine right signs in ten for each of the first two groups, and 0.5 eV for the third. By those, the first misses. Without GeO₂'s values, whose miss led us to change Ge's PAW file, the first group was 0.29 eV (26.6%) off, and the first misses. 49 more measured values have no calculated one. A measured peak's assignment to a bonding is itself often inferred, and some were measured on another shell, as Ga's and Ge's 3d. Of the shifts in the first two groups, O's 12 were 0.50 eV (32.1%) off. As a test of the frozen core, HSE06's shifts between gas molecules were set against all-electron ΔSCF in PySCF: O 1s was, on average over 15 shifts, 0.02 eV (1%) off. Each value is one atom's, in one small model, and atoms of one bonding differ by a few tenths of an eV in a glass. The core is frozen but for the hole."], "members": [{"member": "a vacancy of O (built at O124), 2.0 Å into the monoclinic ZrO₂(010) from the electrode's outer plane at interface 1: O123, 4.0 Å from the defect's centre, with bonds to three Zr and one Ti", "note": "With the defect, the defect has rebonded, and left the site at which it was built; O294 lies 1.7 Å from its own site in the clean stack; 7 bonds beyond the defect's own atoms have formed or broken, so the changes include a rearrangement of the stack.", "r²SCAN": -0.16, "LAK": -0.14, "PBEsol": -0.19}, {"member": "a vacancy of O (built at O124), 2.0 Å into the monoclinic ZrO₂(010) from the electrode's outer plane at interface 1: O294, 0.9 Å from the defect's centre, with bonds to two Zr and one Ti", "note": "With the defect, the defect has rebonded, and left the site at which it was built; O294 lies 1.7 Å from its own site in the clean stack; 7 bonds beyond the defect's own atoms have formed or broken, so the changes include a rearrangement of the stack.", "r²SCAN": 0.43, "LAK": 0.48, "PBEsol": 0.34}, {"member": "a vacancy of O (built at O269), 4.2 Å into the monoclinic ZrO₂(010) from the electrode's outer plane at interface 2: O281, 1.6 Å from the defect's centre, with bonds to two Zr", "r²SCAN": 0.58, "LAK": 0.66, "PBEsol": 0.48}, {"member": "a vacancy of O (built at O288), 2.0 Å into the monoclinic ZrO₂(010) from the electrode's outer plane at interface 2: O295, 2.5 Å from the defect's centre, with bonds to two Zr and one Ti", "note": "With the defect, the defect has rebonded, and left the site at which it was built; O300 lies 1.6 Å from its own site in the clean stack; 19 bonds beyond the defect's own atoms have formed or broken, so the changes include a rearrangement of the stack.", "r²SCAN": 0.52, "LAK": 0.51, "PBEsol": 0.49}, {"member": "a vacancy of O (built at O288), 2.0 Å into the monoclinic ZrO₂(010) from the electrode's outer plane at interface 2: O300, 1.1 Å from the defect's centre, with bonds to two Zr and one Ti", "note": "With the defect, the defect has rebonded, and left the site at which it was built; O300 lies 1.6 Å from its own site in the clean stack; 19 bonds beyond the defect's own atoms have formed or broken, so the changes include a rearrangement of the stack.", "r²SCAN": 0.23, "LAK": 0.27, "PBEsol": 0.19}], "agreement": {"margin": 0.1, "all methods": {"on_each_member's_sign": {"agree": 5, "disagree": 0}, "on_each_pair's_order": {"agree": 8, "disagree": 0, "too_close_to_tell": 2}}, "LAK against r²SCAN": {"on_each_member's_sign": {"agree": 5, "disagree": 0}, "on_each_pair's_order": {"agree": 8, "disagree": 0, "too_close_to_tell": 2}, "mean_difference": 0.036, "mean_absolute_difference_as_percent_of_the_mean_size": 10.4, "mean_absolute_difference_in_changes_between_members_as_percent_of_their_mean_size": 11.9}, "PBEsol against r²SCAN": {"on_each_member's_sign": {"agree": 5, "disagree": 0}, "on_each_pair's_order": {"agree": 8, "disagree": 0, "too_close_to_tell": 2}, "mean_difference": -0.058, "mean_absolute_difference_as_percent_of_the_mean_size": 15.1, "mean_absolute_difference_in_changes_between_members_as_percent_of_their_mean_size": 11.3}}}, {"quantity": "the change that the defect makes in an atom's Ti 2p binding energy, in eV", "methods_and_checks": ["XPS binding energies by ΔSCF in VASP 6.6.1, with plane waves to 420 eV and PAW potentials, in the meta-GGA r²SCAN, the meta-GGA LAK and the GGA PBEsol, each self-consistent. A binding energy is the total energy with one core electron taken from one atom, less the ground state's, with the atoms held. The valence electrons relax about the hole. The hole is spherical and has no spin, and the other core electrons are frozen, so there are no multiplets, spin–orbit splittings, satellites or widths. The structures were relaxed beforehand in our DFT code's r²SCAN. The runs have the one k-point (¼, ¼, 0), 0.2 eV of Gaussian smearing and no spin. The electron goes to the Fermi level, so the cell stays neutral. The hole's periodic images are removed by this study's own model of a Gaussian charge between grounded plates, with the oxide's calculated optical permittivity. The metal's electrons screen the hole, partly on its own atom, whose gain is counted in the bands within about 1 eV of the Fermi level. Holes are made only in the metal and within about 5.5 Å of it, since in so small a cell a further one and its images can pull the oxide's conduction band down to the Fermi level. The defect has the lowest form that a search found near its site, from starts that were built by rule or proposed by learned potentials. It's named as it was built, and its bonds show what it became. Only a few of the added and near atoms have a hole. Most near ones were picked for a bond to an added atom or for the largest change of their potential in our DFT code, so they aren't typical. The Fermi level sets its charge. Its own images are removed by that model too, with the static permittivity and a charge that is fitted to the far atoms' levels. Each binding energy is calculated as a difference from the same line in a gas, and put on an absolute scale by the measured Ti 2p₃/₂ at 465.4 eV in TiCl₄ (as given in Kahk, Faraday Discuss., 236, 364, 2022). A shift uses no measured value. Against measurements, this study's HSE06 values (r²SCAN's at metals) were off on average by 0.32 eV (28.4%) in 55 shifts of atoms at interfaces or defects (with the right sign in 50 of the 51 of 0.3 eV or more), 0.33 eV (12.1%) in 16 shifts between layers (with the right sign in 16 of the 16 of 0.3 eV or more) and 0.42 eV (42% of a typical shift of 1 eV) in 38 lines counted from another element's or from a metal's Fermi level. Our marks are 25% with nine right signs in ten for each of the first two groups, and 0.5 eV for the third. By those, the first misses. Without GeO₂'s values, whose miss led us to change Ge's PAW file, the first group was 0.29 eV (26.6%) off, and the first misses. 49 more measured values have no calculated one. A measured peak's assignment to a bonding is itself often inferred, and some were measured on another shell, as Ga's and Ge's 3d. As a test of the frozen core, HSE06's shifts between gas molecules were set against all-electron ΔSCF in PySCF: Ti 2p was, in one shift, 0.29 eV (7%) too large. Each value is one atom's, in one small model, and atoms of one bonding differ by a few tenths of an eV in a glass. The core is frozen but for the hole."], "members": [{"member": "a vacancy of O (built at O124), 2.0 Å into the monoclinic ZrO₂(010) from the electrode's outer plane at interface 1: Ti114, 2.2 Å from the defect's centre, with bonds to five N and one O", "note": "With the defect, the defect has rebonded, and left the site at which it was built; O294 lies 1.7 Å from its own site in the clean stack; 7 bonds beyond the defect's own atoms have formed or broken, so the changes include a rearrangement of the stack.", "r²SCAN": -0.53, "LAK": -0.54, "PBEsol": -0.49}, {"member": "a vacancy of O (built at O288), 2.0 Å into the monoclinic ZrO₂(010) from the electrode's outer plane at interface 2: Ti14, 2.0 Å from the defect's centre, with bonds to five N and one O", "note": "With the defect, the defect has rebonded, and left the site at which it was built; O300 lies 1.6 Å from its own site in the clean stack; 19 bonds beyond the defect's own atoms have formed or broken, so the changes include a rearrangement of the stack.", "r²SCAN": -0.01, "LAK": -0.02, "PBEsol": 0.01}], "agreement": {"margin": 0.1, "all methods": {"on_each_member's_sign": {"agree": 1, "disagree": 0, "too_close_to_tell": 1}, "on_each_pair's_order": {"agree": 1, "disagree": 0}}, "LAK against r²SCAN": {"on_each_member's_sign": {"agree": 1, "disagree": 0, "too_close_to_tell": 1}, "on_each_pair's_order": {"agree": 1, "disagree": 0}, "mean_difference": -0.01, "mean_absolute_difference_as_percent_of_the_mean_size": 3.7, "mean_absolute_difference_in_changes_between_members_as_percent_of_their_mean_size": 0.0}, "PBEsol against r²SCAN": {"on_each_member's_sign": {"agree": 1, "disagree": 0, "too_close_to_tell": 1}, "on_each_pair's_order": {"agree": 1, "disagree": 0}, "mean_difference": 0.03, "mean_absolute_difference_as_percent_of_the_mean_size": 11.1, "mean_absolute_difference_in_changes_between_members_as_percent_of_their_mean_size": 3.8}}}, {"quantity": "the change that the defect makes in an atom's Zr 3d binding energy, in eV", "methods_and_checks": ["XPS binding energies by ΔSCF in VASP 6.6.1, with plane waves to 420 eV and PAW potentials, in the meta-GGA r²SCAN, the meta-GGA LAK and the GGA PBEsol, each self-consistent. A binding energy is the total energy with one core electron taken from one atom, less the ground state's, with the atoms held. The valence electrons relax about the hole. The hole is spherical and has no spin, and the other core electrons are frozen, so there are no multiplets, spin–orbit splittings, satellites or widths. The structures were relaxed beforehand in our DFT code's r²SCAN. The runs have the one k-point (¼, ¼, 0), 0.2 eV of Gaussian smearing and no spin. The electron goes to the Fermi level, so the cell stays neutral. The hole's periodic images are removed by this study's own model of a Gaussian charge between grounded plates, with the oxide's calculated optical permittivity. The metal's electrons screen the hole, partly on its own atom, whose gain is counted in the bands within about 1 eV of the Fermi level. Holes are made only in the metal and within about 5.5 Å of it, since in so small a cell a further one and its images can pull the oxide's conduction band down to the Fermi level. The defect has the lowest form that a search found near its site, from starts that were built by rule or proposed by learned potentials. It's named as it was built, and its bonds show what it became. Only a few of the added and near atoms have a hole. Most near ones were picked for a bond to an added atom or for the largest change of their potential in our DFT code, so they aren't typical. The Fermi level sets its charge. Its own images are removed by that model too, with the static permittivity and a charge that is fitted to the far atoms' levels. Each binding energy is calculated as a difference from the same line in a gas. A shift uses no measured value. Against measurements, this study's HSE06 values (r²SCAN's at metals) were off on average by 0.32 eV (28.4%) in 55 shifts of atoms at interfaces or defects (with the right sign in 50 of the 51 of 0.3 eV or more), 0.33 eV (12.1%) in 16 shifts between layers (with the right sign in 16 of the 16 of 0.3 eV or more) and 0.42 eV (42% of a typical shift of 1 eV) in 38 lines counted from another element's or from a metal's Fermi level. Our marks are 25% with nine right signs in ten for each of the first two groups, and 0.5 eV for the third. By those, the first misses. Without GeO₂'s values, whose miss led us to change Ge's PAW file, the first group was 0.29 eV (26.6%) off, and the first misses. 49 more measured values have no calculated one. A measured peak's assignment to a bonding is itself often inferred, and some were measured on another shell, as Ga's and Ge's 3d. As a test of the frozen core, HSE06's shifts between gas molecules were set against all-electron ΔSCF in PySCF: Zr 3d was, in one shift, 0.09 eV (4%) too large. Each value is one atom's, in one small model, and atoms of one bonding differ by a few tenths of an eV in a glass. The core is frozen but for the hole."], "members": [{"member": "a vacancy of O (built at O124), 2.0 Å into the monoclinic ZrO₂(010) from the electrode's outer plane at interface 1: Zr136, 2.1 Å from the defect's centre, with bonds to eight O", "note": "With the defect, the defect has rebonded, and left the site at which it was built; O294 lies 1.7 Å from its own site in the clean stack; 7 bonds beyond the defect's own atoms have formed or broken, so the changes include a rearrangement of the stack. In r²SCAN, LAK and PBEsol the hole on Zr136 with the defect takes much of an electron from the metal, so its line is a well-screened state's, up to about 1 eV under the poorly screened one. In r²SCAN, LAK and PBEsol the hole on Zr136 in the clean stack takes much of an electron from the metal, so its line is a well-screened state's, up to about 1 eV under the poorly screened one.", "r²SCAN": 0.11, "LAK": 0.09, "PBEsol": 0.11}, {"member": "a vacancy of O (built at O288), 2.0 Å into the monoclinic ZrO₂(010) from the electrode's outer plane at interface 2: Zr276, 2.3 Å from the defect's centre, with bonds to seven O", "note": "With the defect, the defect has rebonded, and left the site at which it was built; O300 lies 1.6 Å from its own site in the clean stack; 19 bonds beyond the defect's own atoms have formed or broken, so the changes include a rearrangement of the stack. In r²SCAN, LAK and PBEsol the hole on Zr276 with the defect takes much of an electron from the metal, so its line is a well-screened state's, up to about 1 eV under the poorly screened one. In r²SCAN, LAK and PBEsol the hole on Zr276 in the clean stack takes much of an electron from the metal, so its line is a well-screened state's, up to about 1 eV under the poorly screened one.", "r²SCAN": 0.16, "LAK": 0.15, "PBEsol": 0.16}], "agreement": {"margin": 0.1, "all methods": {"on_each_member's_sign": {"agree": 1, "disagree": 0, "too_close_to_tell": 1}, "on_each_pair's_order": {"agree": 0, "disagree": 0, "too_close_to_tell": 1}}, "LAK against r²SCAN": {"on_each_member's_sign": {"agree": 1, "disagree": 0, "too_close_to_tell": 1}, "on_each_pair's_order": {"agree": 0, "disagree": 0, "too_close_to_tell": 1}, "mean_difference": -0.015, "mean_absolute_difference_as_percent_of_the_mean_size": 11.1, "mean_absolute_difference_in_changes_between_members_as_percent_of_their_mean_size": null}, "PBEsol against r²SCAN": {"on_each_member's_sign": {"agree": 2, "disagree": 0}, "on_each_pair's_order": {"agree": 0, "disagree": 0, "too_close_to_tell": 1}, "mean_difference": 0.0, "mean_absolute_difference_as_percent_of_the_mean_size": 0.0, "mean_absolute_difference_in_changes_between_members_as_percent_of_their_mean_size": null}}}]}